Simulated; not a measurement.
{"formula": "Sr2Pt4Zn3Sb", "space_group": "P-4m2", "property": "plasma frequency and Fermi velocity", "method": {"name": "r²SCAN", "program": "The DFT code and BoltzTraP2 26.3.1", "known_error": "In our tests on 28 metals, its plasma frequencies missed the measured ones by 13% in the median and were mostly too high, most of all in the magnets Fe and FeSn, at 1.7 and 2.6 times the measured."}, "notes": ["BoltzTraP2 interpolated the bands from 252 irreducible k-points. The sums over the Fermi surface are at 300 K, without spin–orbit coupling. The plasma frequency is Drude's, unscreened. All electrons are taken to have one mean free path λ, which isn't calculated. Correlations that make electrons heavier are left out."], "structure": {"cell": {"a": 4.392, "c": 10.529}, "sites": [["Sr", "2g", 0, 0.5, 0.2354], ["Pt", "1a", 0, 0, 0], ["Pt", "1b", 0.5, 0.5, 0], ["Pt", "2g", 0, 0.5, 0.6353], ["Zn", "1c", 0.5, 0.5, 0.5], ["Zn", "2g", 0, 0.5, 0.8748], ["Sb", "1d", 0, 0, 0.5]], "relaxed_in": "r²SCAN", "starting_structure": "a calculated one from the Alexandria database"}, "values": {"plasma_frequency_eV": 4.16, "rms_fermi_velocity_1e5_m_per_s": 6.52, "resistivity_times_mean_free_path_1e-16_ohm_m2": 19.5, "lowest_plasma_frequency_eV": 2.81, "highest_plasma_frequency_eV": 4.69, "resistivity_times_mean_free_path_along_best_axis_1e-16_ohm_m2": 15.7, "resistivity_times_mean_free_path_along_worst_axis_1e-16_ohm_m2": 37.7}, "ground_state": {"method": "r²SCAN", "program": "dft", "energy_above_hull_meV_per_atom": 99, "magnetic_order": "none"}, "notes_on_the_results": {"notes": ["The plasma frequency is 4.69 eV in the ab plane and 2.81 along c, with a root mean square of 4.16. On their own k-mesh, these sums have 0.32 states per eV and atom at the Fermi level.", "The resistivity times λ is 15.7 × 10⁻¹⁶ Ω m² in the ab plane and 37.7 along c, with a harmonic mean of 19.5."]}, "run_times": {"this_property": ["r²SCAN single point with band energies (10 atoms, 256 k-points, bands at 50 k-points): 48 s on 4 vCPUs (Intel Xeon).", "r²SCAN single point with band energies, 4 runs (10 atoms, 256 k-points): from 11 s (bands at 105 k-points) to 32 s (bands at 320 k-points) on 16 vCPUs, summing to 88 s.", "BoltzTraP2, band interpolation and Boltzmann transport, 3 runs (10 atoms, 8 bands): from 5 s (50 irreducible k-points) to 7 s (252 irreducible k-points) on 4 vCPUs (AMD EPYC), summing to 19 s.", "Together these used 28 vCPU-minutes."]}}